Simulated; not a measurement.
{"formula": "CsNO2", "space_group": "P3_121", "property": "point defect", "of": {"defect": "F on O's site"}, "method": {"name": "DD-RSH-CAM supercell at one k-point, with the atoms held where r²SCAN left them after a search in PBEsol, and corrected for its size", "program": "VASP 6.6.1, with our DFT code for the band gap and the permittivities, and pydefect 0.10.1 for the correction", "known_error": "Seventeen donors' levels were 0.19 eV from measured ones on average, but the six deeper than 0.1 eV were 0.4 off and the worst 1.7."}, "notes": ["Charges from +1 to −1 were calculated, in a supercell of 48 atoms whose images lie 9.9 Å apart. There, at one mean-value k-point, away from Γ, VASP relaxed twelve defect structures with PBEsol, and then, with r²SCAN, the best at each charge that the defect held. A relaxation stops, often at its first step in the second functional, once it is predicted to gain under 4 meV more in the first or 8 meV in the second, and that gain is counted. One that runs out of steps may have up to 50 meV left. The size correction (after Kumagai and Oba) uses a static permittivity of 6.1 to 6.8 by axis.", "Each charge's spin was chosen at a k-point that splits degenerate levels, and in PBEsol unless another came close there, so a higher one may be the true one. Only the nearest neighbours are listed, so longer bonds may be left out.", "The remaining notes are on the crystal's structure and ground state.", "The gap in r²SCAN is typically 20 to 30% too narrow, by our tests."], "caution": "Some of these results are doubtful; see the notes after them.", "structure": {"cell": {"a": 5.934, "c": 7.889}, "sites": [["Cs", "3a", 0.303, 0, "1/3"], ["N", "3b", 0.3166, 0, "5/6"], ["O", "6c", 0.1087, 0.4847, 0.0524]], "relaxed_in": "r²SCAN", "starting_structure": "a calculated one from the Materials Project"}, "values": {"host_band_gap_eV": 7.7, "stable_charges": null, "transition_levels": [{"charges": "+1/0", "above_valence_band_eV": 2.35, "below_conduction_band_eV": 5.35}, {"charges": "0/-1", "above_valence_band_eV": null, "below_conduction_band_eV": null}]}, "ground_state": {"method": "r²SCAN", "program": "our DFT code", "energy_above_hull_meV_per_atom": 0, "magnetic_order": "none"}, "notes_on_the_results": {"notes": ["VASP then ran DD-RSH-CAM on three of the defect's structures and on the perfect cell, with the atoms held. Those are the states that were stable in r²SCAN or might become so, and the hybrid hasn't tested any other charge. The valence-band top is the perfect cell's highest level, moved by r²SCAN's step from its k-point to the true top, and the gap of 7.7 eV is DD-RSH-CAM's by our DFT code. DD-RSH-CAM's share of exact exchange falls from 100% at short range to 41% at long range, which is the inverse of the crystal's electronic permittivity, and is half way between at 0.4 Å.", "The study in r²SCAN has these doubts. At a charge of −1, but for the move of the conduction-band bottom to HSE06's, electrons are bound hardly more deeply than in the perfect crystal, if at all, and may lie on the host. So that charge isn't counted. Whether a charge more negative than 0 is stable isn't known, since that turns on an energy that this method can't give. The hybrid ran only on its structures, so a level beside a charge of −1 isn't settled here either.", "As the Fermi level rises through the gap, the defect's charge seems to go from +1 to 0, then −1. (+1/0) lies 2.35 eV above the valence-band top and 5.35 eV below the conduction-band bottom. (0/−1) isn't settled, and came out 4.48 eV above the valence-band top and 3.22 eV below the conduction-band bottom.", "Counting from the valence-band top, the study from r²SCAN's energies, in HSE06's gap of 4.3 eV, has (+1/0) at 0.94 eV; (0/−1) at 2.72 eV. That puts (+1/0) 3.36 eV and (0/−1) 1.58 eV below HSE06's conduction-band bottom. Not all of that study's levels are settled.", "At a charge of +1, it has 1 N at 1.68 Å, where O had 1 N at 1.26 Å, and lies 0.4 Å off the site. At a charge of 0, with one unpaired electron and 99% of the atoms' spin on one N and one O, it has 1 N at 1.98 Å, where O had 1 N at 1.26 Å, and lies 0.5 Å off the site. At a charge of −1, with two unpaired electrons and 98% of the atoms' spin on one N and one O, it has 2 N at 2.68 to 2.97 Å, 4 Cs at 2.72 to 3.02 Å and 3 O at 2.91 to 2.94 Å, where O had 1 N at 1.26 Å and 1 O at 2.12 Å, and lies 0.9 Å off the site, and one N atom has moved 0.9 Å away from the defect's site.", "At a charge of +1, DD-RSH-CAM leaves a force of 3.4 eV/Å, net of any in the perfect cell, on an atom, so that state might gain up to some tenths of an eV by relaxing.", "In the study in r²SCAN, the last hole at a charge of +1 is bound hardly more deeply, if at all, than one that traps itself in the perfect crystal, which gains 1.28 eV with its self-interaction avoided. So it may belong or pass to the host, and that charge may not be stable. In our tests on nine oxides of Zn, Cd or main-group metals, DD-RSH-CAM's gap was always wider than the measured one, by 0.7 eV on average. So this gap may be too wide, and levels may lie nearer one edge or both than is given."]}, "run_times": {"this_property": ["Our DFT code, r²SCAN DFPT permittivity and Born charges with their ground state (12 atoms, 100 k-points, further k-points of its own for the field's response): 8 s on 16 vCPUs (AMD EPYC).", "Our DFT code, RPA@r²SCAN dielectric matrix at one q-point with its ground state (12 atoms, 4 k-points, 1,004 empty bands, 150 eV screening cutoff): 24 s on 16 vCPUs (Intel Xeon).", "Our DFT code, DD-RSH-CAM single point (12 atoms, 36 k-points): 32 s on 16 vCPUs (Intel Xeon).", "Our DFT code, DD-RSH-CAM's screened stand-in single point with band energies (12 atoms, 36 k-points, bands at 3 k-points): 81 s on 16 vCPUs (Intel Xeon).", "Our DFT code, r²SCAN single point (12 atoms, 36 k-points): 9 s on 4 vCPUs (Intel Xeon).", "Our DFT code, HSE06 single point with band energies (12 atoms, 36 k-points, bands at 3 k-points): 27 s on 16 vCPUs (AMD EPYC).", "Our DFT code, r²SCAN single point with band energies (12 atoms, 100 k-points, bands at 4 k-points): 20 s on 4 vCPUs (Intel Xeon).", "Our DFT code, r²SCAN DFPT Γ-point phonons, permittivity and Born charges with their ground state (12 atoms, 100 k-points, further k-points of its own for the field's response): 17 s on 16 vCPUs (AMD EPYC).", "pydefect, finite-size charge corrections, 13 runs: 2 to 3 s each on 4 vCPUs, summing to 27 s.", "Its runs, timed or not, include those on the perfect crystal, and the semilocal search for the defect's structures."]}}